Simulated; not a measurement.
{"formula": "GeS2", "space_group": "P2_1/c", "property": "point defect", "of": {"defect": "P on S's site", "site": ["S", "4e", 0.0731, 0.1691, 0.5998]}, "method": {"name": "r²SCAN+rVV10 supercell at one k-point, searched from several starting structures in PBEsol, corrected for its size, and set against HSE06's band edges", "program": "VASP 6.6.1, with our DFT code for the band edges and the permittivity, and pydefect 0.10.1 for the correction", "known_error": "Twenty-four acceptors' levels were 0.26 eV from measured ones on average, and mostly too deep; formation energies were 0.5 eV off for Schottky and Frenkel pairs, nearly all in halides, and a like calculation of neutral oxygen vacancies was 0.8 eV off."}, "notes": ["The remaining notes are on the crystal's structure and ground state.", "A real form can lie above another if it is made at high pressure or temperature. DFT can also misrank two forms, as r²SCAN puts rutile above anatase, and hcp Co above bcc.", "The gap in r²SCAN+rVV10 is typically 20 to 30% too narrow, by our tests."], "caution": "Some of these results are doubtful; see the notes after them.", "structure": {"cell": {"a": 6.719, "b": 16.122, "c": 11.445, "beta": 90.79}, "sites": [["Ge", "4e", 0.1576, 0.1527, 0.279], ["Ge", "4e", 0.1734, 0.6925, 0.7761], ["Ge", "4e", 0.329, 0.1516, 0.7208], ["Ge", "4e", 0.3399, 0.5026, 0.7045], ["S", "4e", 0.0731, 0.1691, 0.5998], ["S", "4e", 0.1686, 0.6772, 0.2133], ["S", "4e", 0.1763, 0.6091, 0.622], ["S", "4e", 0.2213, 0.0364, 0.3779], ["S", "4e", 0.2727, 0.1129, 0.1053], ["S", "4e", 0.3293, 0.2442, 0.8633], ["S", "4e", 0.3332, 0.0257, 0.8006], ["S", "4e", 0.4202, 0.6677, 0.9019]], "relaxed_in": "r²SCAN+rVV10", "starting_structure": "a measured one from the Crystallography Open Database"}, "values": {"host_band_gap_eV": 3.47, "stable_charges": [1, 0, -1], "transition_levels": [{"charges": "+1/0", "above_valence_band_eV": 1.32, "below_conduction_band_eV": 2.14}, {"charges": "0/-1", "above_valence_band_eV": 1.94, "below_conduction_band_eV": 1.53}], "formation_energy_with_fermi_level_at_valence_band_top_eV": {"+2": 0.39, "+1": -0.03, "0": 1.3, "-1": 3.24}, "formation_energy_with_fermi_level_in_mid_gap_eV": 1.3, "growth_for_these_energies": {"favours_the_defect": "most", "chemical_potentials_from_elements_at_0_K_eV": {"P": -0.1, "S": -0.59}, "in_equilibrium_with": ["solid GePS (structure by analogy)"]}, "unpaired_electrons": {"+1": 0, "0": 1, "-1": 0}, "capture_of_a_carrier": {"charge_before": -1, "captures": "hole", "zero_phonon_line_eV": 1.94, "relaxation_energy_eV": 0.35, "mean_phonon_energy_meV": 37, "huang_rhys_factor": 9.6, "classical_barrier_to_nonradiative_capture_eV": 1.8, "emission_peak_if_radiative_eV": 1.59, "emission_width_at_300_K_eV": 0.34}}, "ground_state": {"method": "r²SCAN+rVV10", "program": "our DFT code", "energy_above_hull_meV_per_atom": 8, "magnetic_order": "none"}, "notes_on_the_results": {"notes": ["Charges from +3 to −1 were calculated, in a supercell of 96 atoms whose images lie 13.2 Å apart. There, at one mean-value k-point, away from Γ, VASP relaxed 16 defect structures with PBEsol, and then, with r²SCAN+rVV10, the best at each charge that the defect held. A relaxation stops, often at its first step in the second functional, once it is predicted to gain under 4 meV more in the first or 8 meV in the second, and that gain is counted. One that runs out of steps may have up to 50 meV left. The size correction (after Kumagai and Oba) uses a static permittivity of 4.2 to 8.0 by axis. Of three sites it is on the one that is lowest at a charge of −1, by 0.05 and 0.23 eV in PBEsol. Its other charges were started only there, and on another site its levels may differ. Of the eight sites that S has, only three were calculated.", "Aligned by the mean electrostatic potential, HSE06's valence-band top lies 0.42 eV below r²SCAN+rVV10's, and its conduction-band bottom 0.30 eV above r²SCAN+rVV10's, whose gap is 2.75 eV with the supercell's settings. Unless it is said below, a deep level stays put while those edges move, so its depth changes by that edge's shift.", "At a charge of −1, it has 2 Ge at 2.23 Å, where S had 2 Ge at 2.22 Å. At a charge of 0, with one unpaired electron and 73% of the atoms' spin on one P, it has 2 Ge at 2.30 Å, where S had 2 Ge at 2.22 Å, and lies 0.3 Å off the site. At a charge of +1, it has 1 S at 2.12 Å and 2 Ge at 2.32 to 2.36 Å, where S had 2 Ge at 2.22 Å, and lies 0.8 Å off the site, and one S atom has moved 1.0 Å towards the defect's site.", "At a charge of −1 the defect can capture a hole from the valence-band top, which frees 1.94 eV. The atoms then move, by 3.3 amu^½ Å in mass-weighted distance, and give 0.35 eV to phonons, so the emission peaks at 1.59 eV. Of that relaxation, 0.08 eV is the correction for the cell's size, mostly for the ions' polarisation beyond it. The motion and its forces are only those within the cell. By the forces that set off that motion, the phonons' mean energy is 37 meV, and so the Huang–Rhys factor is 9.6. That makes the band 0.27 eV wide at half its height in the cold, and 0.34 eV at 300 K. The two states' parabolas cross 1.8 eV up, which is the classical barrier to capture without light. Any error in HSE06's gap passes into these energies. Stiff modes rule the phonons' mean energy, so the Huang–Rhys factor is a lower bound. In our tests in GaN, this method's emission peaks were 0.15 to 0.9 eV too low.", "With the Fermi level at the valence-band top, the formation energy is 1.23 eV at a charge of +3. By these runs that charge is never stable, and in a larger cell the defect may not keep it.", "With the Fermi level less than 0.03 eV above the valence-band top, or less than 0.23 eV below the conduction-band bottom, its energy is below zero, so it would form until it had pushed the Fermi level back.", "At a charge of +2, where it isn't stable, the last carriers may be the band's own, which only so small a cell holds near the defect. Only the nearest neighbours are listed, so longer bonds may be left out. HSE06 often makes so wide a gap too narrow, by a few tenths of an eV or, in the widest, by over 2 eV, so levels may lie further from one edge or both than is given, and one just inside the true gap may be missed. The edges' error also passes into the formation energies of charged states, and of those with a shallow or localised carrier.", "The remaining notes are on the crystal's structure and ground state.", "The crystal lies 8 meV per atom above another structure of this formula, a measured one (COD 1528803) in space group I-42d, whose strongest bonds, judged by their lengths, form a three-dimensional network."]}, "run_times": {"this_property": ["Our DFT code, r²SCAN single point, 2 runs (48 atoms): 10 s (8 k-points) and 20 s (36 k-points) on 16 vCPUs (AMD EPYC).", "Our DFT code, r²SCAN single point with band energies, 3 runs (48 atoms): from 15 s (8 k-points, bands at 15 k-points) to 27 s (8 k-points, bands at 37 k-points) on 16 vCPUs (AMD EPYC), summing to 63 s.", "Our DFT code, HSE06 single point with band energies (48 atoms, 4 k-points, bands at 2 k-points): 3.3 min on 32 vCPUs (AMD EPYC).", "Our DFT code, r²SCAN DFPT Γ-point phonons, permittivity and Born charges with their ground state (48 atoms, 16 k-points, 16-point k-mesh for the density and further k-points of its own for the field's response): 8.4 min on 16 vCPUs (AMD EPYC).", "pydefect, finite-size charge corrections, 18 runs: 2 to 4 s each on 4 vCPUs (Intel Xeon), summing to 43 s.", "Its runs, timed or not, include those on the perfect crystal, and any on an element, but not those behind its hull of competing phases."]}}